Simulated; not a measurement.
{"formula": "InGa2NpCl6", "space_group": "R3", "property": "relaxed structure and formation energy", "method": {"name": "r²SCAN+rVV10", "program": "dft", "known_error": "On compounds of Pa to Cm in our tests, with or without rVV10, it missed over 50 measured formation enthalpies by 0.07 to 0.08 eV per atom and 147 volumes by 2.2% on average."}, "notes": ["A learned potential took the relaxation's first steps, and DFT finished it. No distortion of lower symmetry was looked for, except any that an order of spins or orbitals brings, so the crystal may be unstable against one.", "The values with spin–orbit coupling rest on a further run, with no atom moved and the spins started along c. All the others leave it out. With Pa to Cm we haven't tested the coupling's effect on the formation energy against measurement, and it can differ much between functionals and between programs.", "The hull is built from a list of measured and predicted phases of these elements, in the same method. Most of those were relaxed by a learned potential and then loosely by DFT, which in a few left the potential's cell as it was.", "In our tests the cohesive energies of Th to Cm missed by up to 1 eV per atom.", "A label such as Ga1 counts that element's sites, in the structure's order.", "Our list of phases has no other structure of this formula, so none was compared.", "A partly filled 5f shell has several states in r²SCAN, and a calculation can end in one that is up to 0.1 eV per atom above the lowest, with another gap and another ranking of the magnetic orders.", "The moments on neptunium are the spins alone, without the orbital moment, which opposes the spin and is usually as large or larger. The real moments on neptunium, and their order, may be quite different, or they may vanish.", "Neptunium has no stable isotope, so this crystal is radioactive.", "r²SCAN+rVV10 can choose the wrong magnetic order, or give one to a crystal that really has none."], "caution": "Some of these results are doubtful; see the notes after them.", "structure": {"cell": {"a": 7.788, "c": 16.52}, "sites": [["In", "3a", 0, 0, 0], ["Ga", "3a", 0, 0, 0.2517], ["Ga", "3a", 0, 0, 0.7737], ["Np", "3a", 0, 0, 0.5413], ["Cl", "9b", 0.0623, 0.7494, 0.14], ["Cl", "9b", 0.09, 0.403, 0.3254]], "relaxed_in": "r²SCAN+rVV10", "before_relaxation": {"source": "a calculated one from the Alexandria database", "space_group": "R3", "cell": {"a": 7.587, "c": 20.248}, "sites": [["In", "3a", 0, 0, 0], ["Ga", "3a", 0, 0, 0.1999], ["Ga", "3a", 0, 0, 0.7037], ["Np", "3a", 0, 0, 0.5094], ["Cl", "9b", 0.0453, 0.7026, 0.1069], ["Cl", "9b", 0.067, 0.3834, 0.2662]]}}, "values": {"formation_energy_eV_per_atom": -1.438, "energy_above_hull_meV_per_atom": 168, "cohesive_energy_eV_per_atom": 3.59, "band_gap_eV": 1.87, "gap_is_direct": false, "least_direct_gap_eV": 1.91, "density_g_per_cm3": 4.04, "volume_Å3_per_atom": 28.92, "magnetic_order": "ferromagnetic", "kind_of_order_is_decided_in_this_method": false, "net_moment_μB_per_formula_unit": 4.0, "formation_energy_with_spin_orbit_eV_per_atom": -1.413, "band_gap_with_spin_orbit_eV": 1.79, "dimensions_of_bonding": 3, "is_polar": true, "nearest_neighbours_Å": {"Ga–Cl": 2.74, "Np–Cl": 2.74, "In–Cl": 3.06}, "neighbours": {"In": "6 Cl (3 at 3.06 and 3 at 3.22 Å)", "Ga1": "6 Cl (3 at 2.90 and 3 at 3.10 Å)", "Ga2": "6 Cl (3 at 2.74 and 3 at 3.21 Å)", "Np": "6 Cl (3 at 2.74 and 3 at 2.77 Å) [NpCl₆ octahedron, angles 76 to 104°]", "Cl1": "1 Np at 2.74 Å, 2 Ga at 2.90 and 3.21 Å and 1 In at 3.22 Å", "Cl2": "2 Ga at 2.74 and 3.10 Å, 1 Np at 2.77 Å and 1 In at 3.06 Å"}, "shortest_distances_of_other_pairs_Å": {"In–Ga": 3.74, "Ga–Np": 3.84}, "lowest_mixture_of_other_formulas": [{"formula": "NpCl3", "space_group": "P6_3/m", "share_of_atoms": 0.4, "formation_energy_eV_per_atom": -2.533, "structure_is_from": "the Materials Project"}, {"formula": "InGaCl4", "space_group": "P2/c", "share_of_atoms": 0.379, "formation_energy_eV_per_atom": -1.314, "structure_is_by_analogy": true}, {"formula": "Ga", "share_of_atoms": 0.137}, {"formula": "In7Cl9", "space_group": "Pa-3", "share_of_atoms": 0.084, "formation_energy_eV_per_atom": -1.137, "structure_is_from": "the Materials Project"}], "energy_above_that_mixture_meV_per_atom": 168}, "notes_on_the_results": {"notes": ["The crystal's relaxation moved far from the starting structure.", "Through its 6 Cl, In shares a face with 1 Ga, edges with 3 Ga, and corners with 3 Ga and 6 Np. Through its 6 Cl, Ga1 shares a face with 1 In, edges with 3 Np, and corners with 3 In and 6 Ga (Ga–Cl–Ga 113 to 139°). Through its 6 Cl, Ga2 shares a face with 1 Np, edges with 3 In, and corners with 6 Ga (Ga–Cl–Ga 113 to 139°) and 3 Np. Through its 6 Cl, Np shares a face with 1 Ga, edges with 3 Ga, and corners with 6 In and 3 Ga.", "The formation energy is relative to fcc In, α-Ga, α-Np and Cl₂ molecules.", "The magnetic order is undecided, since the lowest states are too close to rank with confidence.", "The magnetic order is in doubt, since the runs that ranked the orders may have filled the orbitals differently.", "The band gap is indirect, from the zone-boundary point k = (0, 0, 1.5) to the zone-boundary point k = (0, 0.5, 1). Both edges of the gap belong to the majority spin. The least direct gap within one spin lies at the zone-boundary point k = (0, 0, 1.5). r²SCAN puts the filled 5f levels of neptunium too high and the empty ones too low, so the real gap may be much wider than r²SCAN's, as it was by 1.5 to 2 eV in our tests of three dioxides. Here k is in the reciprocal axes of the conventional cell."]}, "run_times": {"relaxation_and_ground_state": ["The learned potential PET-OMat, first guess at the structure, which DFT may not use (10 atoms): 8 s on 4 vCPUs (Intel Xeon).", "r²SCAN+rVV10 single point, 3 runs (10 atoms, spin-polarised): from 64 s (50 k-points, light settings) to 12 min (3×3×3 k-mesh) on 4 vCPUs (Intel Xeon), summing to 15 min.", "r²SCAN+rVV10 single point, 10 runs (spin-polarised): from 16 s (10 atoms, 108 k-points, light settings) to 11 min (20 atoms, 80 k-points) on 16 vCPUs (Intel Xeon), summing to 18 min.", "r²SCAN+rVV10 relaxation, 6 runs (spin-polarised): from 2.5 min (10 atoms, 162 k-points, 2 steps) to 11 min (10 atoms, 5×5×5 k-mesh, 17 steps) on 16 vCPUs (Intel Xeon), summing to 37 min.", "r²SCAN+rVV10 relaxation (20 atoms, 80 k-points, spin-polarised, 2 steps): 6.5 min on 32 vCPUs (Intel Xeon).", "r²SCAN+rVV10 relaxation, with its SCF unconverged (10 atoms, 50 k-points, spin-polarised): 1.7 min on 16 vCPUs (Intel Xeon).", "r²SCAN+rVV10 single point with band energies, 2 runs (10 atoms, 162 k-points, spin-polarised): 2.1 min (bands at 47 k-points) and 3.1 min (bands at 48 k-points) on 16 vCPUs (Intel Xeon).", "r²SCAN+rVV10 single point with band energies (10 atoms, 3×3×3 k-mesh, bands at 12 k-points, spin-polarised): 2.4 min on 4 vCPUs (Intel Xeon).", "r²SCAN+rVV10+SOC single point with band energies (10 atoms, 3×3×3 k-mesh, bands at 12 k-points): 79 s on 16 vCPUs (Intel Xeon).", "Together these used 22 vCPU-hours."]}}